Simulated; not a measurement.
{"formula": "Tl2MnVF6", "space_group": "Fm-3m", "property": "refractive index and optical absorption", "method": {"name": "r²SCAN+U by independent particles, moved to HSE06's gap, without excitons, local fields, phonons or spin–orbit coupling", "program": "dft", "known_error": "We have no test on magnets, and in our tests on 54 other crystals with direct gaps over 1.2 eV, it missed the refractive index measured below the gap by 3% on average."}, "notes": ["In a magnet one shift for all transitions is crude, and those within an ion's own shell, which colour many such crystals, are missing. If p, d or f levels of Tl form a band edge, spin–orbit coupling mixes them, which can brighten a weak or forbidden transition, though not one that parity forbids.", "HSE06 can hold up moments and open a false gap in a compound that is really a metal, as many with one d electron or a mixed valence are.", "The onsets share the error of HSE06's gap. In our tests on 44 magnetic insulators of 3d metals, HSE06 missed the measured gap, mostly an edge of absorption, by 0.7 eV on average, and was usually too wide.", "The remaining notes are on the crystal's structure and ground state.", "In our tests on five chlorides and bromides, the gap in r²SCAN with a U was up to 1.5 eV too narrow. We have tested no fluoride, whose gap may be several eV too narrow.", "With spin–orbit coupling a gap in r²SCAN+U is usually too narrow, so it needn't be nearer the real one than the gap without.", "r²SCAN+U can choose the wrong magnetic order, or give one to a crystal that really has none."], "caution": "Some of these results are doubtful; see the notes after them.", "structure": {"cell": {"a": 8.434}, "sites": [["Tl", "8c", 0.25, 0.25, 0.25], ["Mn", "4a", 0, 0, 0], ["V", "4b", 0.5, 0.5, 0.5], ["F", "24e", 0.2517, 0, 0]], "relaxed_in": "r²SCAN+U (U = 1.7 eV on Mn and 1 eV on V)", "starting_structure": "a calculated one from the Alexandria database"}, "values": {"refractive_index_at_long_wavelengths": 1.8, "electronic_permittivity": 3.24, "refractive_index_at_589_nm": 1.84, "abbe_number": null, "onset_of_direct_absorption_at_1_per_μm_eV": 3.52, "onset_above_band_gap_eV": 1.29, "onset_of_direct_absorption_at_10_per_μm_eV": 5.64, "direct_absorption_at_589_nm_per_μm": 0, "efficiency_of_an_ideal_solar_cell_0.5_μm_thick_by_direct_absorption_percent": 3.4}, "ground_state": {"method": "r²SCAN+U", "program": "dft", "energy_above_hull_meV_per_atom": 2, "magnetic_order": "ferrimagnetic", "kind_of_order_is_decided_in_this_method": false}, "notes_on_the_results": {"notes": ["Every transition is moved up by 0.85 eV, which makes the least direct gap 2.22 eV, as in HSE06. That is also its band gap.", "The transition across r²SCAN+U's least direct gap, at X, is forbidden or nearly so: its Kane energy 2|p|²/m is under 0.01 eV. No transition at that point up to 3.0 eV higher has a mean Kane energy of 1 eV.", "Direct absorption that is under 1 per μm, but can still matter in a thick piece, begins at the least direct gap of 2.22 eV.", "Up to 9 eV, the mean ε₂, smoothed by 0.1 eV, has peaks of 0.50 at 4.5 eV, 3.4 at 7.3 eV and 4.1 at 8.5 eV.", "The index rises by 0.0317 from 656 to 486 nm, for an Abbe number of 26.5, which doesn't count, since the crystal absorbs at or near those wavelengths.", "Sunlight (AM1.5G) offers 10.2 mA/cm² above the band gap of 2.22 eV, of which a film 500 nm thick on a mirror, with no reflection at its front, absorbs 2.0. With only the radiative loss of a perfect absorber with that gap, a film's efficiency would be 3.4%.", "Spin–orbit coupling, which is left out, narrows the band gap by an estimated 0.22 eV, and may move the onsets by as much. The absorption at 589 nm could then be much stronger.", "The remaining notes are on the crystal's structure and ground state.", "The magnetic order is undecided, since the lowest states are too close to rank with confidence."]}, "run_times": {"this_property": ["HSE06 single point (10 atoms, 4×4×4 k-mesh, spin-polarised): 13 s on 16 vCPUs (Intel Xeon).", "r²SCAN+U single point with independent-particle optics (10 atoms, 8×8×8 k-mesh, 91 bands, k·p interpolation between the k-points, spin-polarised): 57 s on 4 vCPUs (Intel Xeon).", "r²SCAN+U single point with independent-particle optics (10 atoms, 8×8×8 k-mesh, 1 k-point for the optics, 24 empty bands, spin-polarised): 36 s on 4 vCPUs (Intel Xeon).", "Together these used 9.7 vCPU-minutes."]}}